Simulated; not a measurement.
{"formula": "Rb4Ce3HfSe8", "space_group": "R-3m", "property": "electric field gradients and quadrupole couplings", "method": {"name": "r²SCAN+rVV10", "program": "dft", "known_error": "In our tests on 74 crystals, none a known magnet or with a U, 83 quadrupole couplings lay typically 10% from the measured ones, but small ones can be far off, and in four salts with nearly degenerate d orbitals Fe's Mössbauer splittings were mostly 1.6 to 3 times too large."}, "notes": ["The gradients are for atoms at rest. Vzz is the tensor's principal value of largest size. A coupling is the size of eQVzz/h, for the isotope's tabulated quadrupole moment Q (Stone, IAEA, INDC(NDS)-0833, 2021). A site's number counts its element's sites in the structure's order.", "Spin–orbit coupling is left out, which can move the gradients at and beside Ce and Hf. In our tests it moved some heavy elements' by next to nothing, and Bi's in Bi₂Se₃ by over half.", "The gradients are those of the magnetic state, whose order, uneven filling of the orbitals or slight distortion can give a site a gradient or an asymmetry that the structure's symmetry forbids. Where it makes a site's atoms differ, the largest is given. An NQR line leaves out the hyperfine field of that order, which would split it.", "The remaining notes are on the crystal's structure and ground state.", "r²SCAN leaves the 4f electron of trivalent Ce at the Fermi level, which can make an insulator a metal. A partly filled 4f shell has several states in r²SCAN, and a calculation can end in one that is up to 0.1 eV per atom above the lowest.", "r²SCAN+rVV10 can give a metal moments that are too large, or that the real one lacks, and can choose the wrong order."], "caution": "Some of these results are doubtful; see the notes after them.", "structure": {"cell": {"a": 8.531, "c": 23.717}, "sites": [["Rb", "3a", 0, 0, 0], ["Rb", "9e", 0.5, 0, 0], ["Ce", "9d", 0.5, 0, 0.5], ["Hf", "3b", 0, 0, 0.5], ["Se", "6c", 0, 0, 0.2365], ["Se", "18h", 0.1538, 0.8462, 0.5656]], "relaxed_in": "r²SCAN+rVV10", "starting_structure": "a calculated one from the Alexandria database"}, "values": {"sites": {"Rb1": {"Vzz_1e21_V_per_m2": -3.57, "asymmetry": 0.0, "Vzz_axis": "along c", "isotope": "87Rb", "quadrupole_coupling_size_MHz": 11.5, "highest_NQR_line_MHz": 5.76}, "Rb2": {"Vzz_1e21_V_per_m2": -5.38, "asymmetry": 0.43, "Vzz_axis": "along c", "isotope": "87Rb", "quadrupole_coupling_size_MHz": 17.4, "highest_NQR_line_MHz": 8.94}, "Ce": {"Vzz_1e21_V_per_m2": null}, "Hf": {"Vzz_1e21_V_per_m2": -4.24, "asymmetry": 0.0, "isotope": "177Hf", "quadrupole_coupling_size_MHz": 346, "highest_NQR_line_MHz": 74.1}, "Se1": {"Vzz_1e21_V_per_m2": 1.2, "asymmetry": 0.0}, "Se2": {"Vzz_1e21_V_per_m2": 7.43, "asymmetry": 0.13}}}, "ground_state": {"method": "r²SCAN+rVV10", "program": "dft", "energy_above_hull_meV_per_atom": 46, "magnetic_order": "ferromagnetic", "kind_of_order_is_decided_in_this_method": false}, "notes_on_the_results": {"notes": ["In 10²¹ V/m², Vzz comes out as +4.55 (asymmetry 0.23) at Ce. That isn't given as a value, since the f shell may be partly filled, and this calculation can't be relied on for which of its orbitals are filled.", "At Hf, Se1 and Se2, a coarser mesh of k-points may change the gradient by up to a quarter, or by 0.04 × 10²¹ V/m² where it is small.", "The remaining notes are on the crystal's structure and ground state.", "The magnetic order is undecided, since the lowest states are too close to rank with confidence."]}, "run_times": {"this_property": ["r²SCAN+rVV10 single point with electric field gradients, 2 runs (16 atoms, spin-polarised): 2.6 min (6×6×6 k-mesh) and 3.9 min (432 k-points) on 16 vCPUs (Intel Xeon)."]}}